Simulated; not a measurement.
{"formula": "TaCoP2", "space_group": "Pnma", "property": "electric field gradients and quadrupole couplings", "method": {"name": "r²SCAN", "program": "dft", "known_error": "In our tests on 74 crystals, 83 quadrupole couplings of various elements lay typically 10% from the measured ones, and within 25% four times in five, though small ones can be far off."}, "notes": ["The gradients are for atoms at rest. Vzz is the tensor's principal value of largest size. A coupling is the size of eQVzz/h, for the isotope's tabulated quadrupole moment Q (Stone, IAEA, INDC(NDS)-0833, 2021). A site's number counts its element's sites in the structure's order.", "Spin–orbit coupling is left out, which can move the gradients at and beside Ta. In our tests it moved some heavy elements' by next to nothing, and Bi's in Bi₂Se₃ by over half.", "The remaining notes are on the crystal's structure and ground state.", "r²SCAN puts the magnetic metals Cr, Fe and Co too low in energy beside many of their compounds, so one that has been made can seem unstable, most of all where that element is among its competing phases."], "caution": "Some of these results are doubtful; see the notes after them.", "structure": {"cell": {"a": 5.324, "b": 3.322, "c": 12.107}, "sites": [["Ta", "4c", 0.0067, 0.25, 0.1718], ["Co", "4c", 0.0091, 0.25, 0.414], ["P", "4c", 0.1391, 0.25, 0.687], ["P", "4c", 0.2011, 0.25, 0.9637]], "relaxed_in": "r²SCAN", "starting_structure": "a guess, made by putting other elements into another crystal's structure, and relaxing or resizing it with learned potentials"}, "values": {"sites": {"Ta": {"Vzz_1e21_V_per_m2": -6.25, "asymmetry": 0.6, "isotope": "181Ta", "quadrupole_coupling_size_MHz": 479, "highest_NQR_line_MHz": 98.8}, "Co": {"Vzz_1e21_V_per_m2": -1.69, "asymmetry": 0.16, "Vzz_axis": "at 24° to its shortest bond (to P)", "isotope": "59Co", "quadrupole_coupling_size_MHz": 17.2, "highest_NQR_line_MHz": 3.68}, "P1": {"Vzz_1e21_V_per_m2": 2.77, "asymmetry": 0.69}, "P2": {"Vzz_1e21_V_per_m2": -4.98, "asymmetry": 0.94}}}, "ground_state": {"method": "r²SCAN", "program": "dft", "energy_above_hull_meV_per_atom": 43, "magnetic_order": "none"}, "notes_on_the_results": {"notes": ["By Löwdin's projections, Co's d orbitals hold 8.00 electrons, and dxy + dx²−y² − (dxz + dyz)/2 − dz² is −0.05, with z along the axis of Vzz. These counts move charge from anions to cations, so they compare only between sites with like neighbours, and to about 0.03 electron. A positive imbalance makes Vzz more positive, but uneven p orbitals, which aren't counted, often outweigh it.", "At Ta, P1 and P2, a coarser mesh of k-points may change the gradient by up to a quarter, or by 0.04 × 10²¹ V/m² where it is small.", "Where the asymmetry is near 1, Vzz's sign and axis say little."]}, "run_times": {"this_property": ["r²SCAN single point with electric field gradients, 2 runs (16 atoms): 12 s (396 k-points) and 18 s (864 k-points) on 16 vCPUs (AMD EPYC).", "r²SCAN single point (16 atoms, 396 k-points): 14 s on 16 vCPUs (AMD EPYC).", "Together these used 12 vCPU-minutes."]}}